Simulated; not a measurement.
{"series": "Al adatoms at steps of Ti", "what_changes": "the step", "about": "These values are gathered from the members' own records, and the series may have further members that aren't given here. A pair of members is compared in the methods that have both. The methods disagree on it if two put it in opposite orders, each by more than any stated margin, and it's otherwise too close to tell if one is within that margin. Signs are counted likewise. A percentage is null where the mean size is within the margin. Agreement between methods doesn't show that they're right.", "quantities": [{"quantity": "barrier for hopping along the step's foot, in eV", "methods_and_checks": ["Plane-wave PAW in the DFT code. Sites and paths were searched on a learned potential that was corrected to each member's first method, and were converged in every semilocal one, while any hybrid's values are single points. The steps lie only four to six rows apart, and wider terraces weren't tried. That, the slab's thinness and its k-mesh can each move a small value by a large part of itself. A barrier for hopping is the highest saddle on the lowest route that was found from the adatom's lowest site to a copy of it, less that site's energy. Against 5 measured barriers along steps, r²SCAN+rVV10's median error is 35% (0.27 eV), and against 10 measured Ehrlich–Schwoebel barriers it is 0.15 eV (120% of their mean size), with 0.68 eV the worst. PBEsol's are 39% and 136%, and RPBE's 30% and 98%. Always guessing the median measured value would err by 18% and 0.05 eV (44%), so both miss our marks. It was noticed afterwards that one measured descent probably counts from a trap at the step's brink. Counted so, r²SCAN+rVV10's median error falls to 0.10 eV (85%), which still misses. Real steps have kinks, at which descent can be easier."], "members": [{"member": "a B step (with a triangular microfacet) of Ti(0001)", "note": "Its own record lists a doubt.", "PBEsol": 0.123, "RPBE": 0.228}, {"member": "an A step (with a square microfacet) of Ti(0001)", "PBEsol": 0.36, "r²SCAN+rVV10": 0.427, "RPBE": 0.366}], "agreement": {"margin": 0.02, "all methods": {"on_each_member's_sign": {"agree": 2, "disagree": 0}, "on_each_pair's_order": {"agree": 1, "disagree": 0}}, "RPBE against PBEsol": {"on_each_member's_sign": {"agree": 2, "disagree": 0}, "on_each_pair's_order": {"agree": 1, "disagree": 0}, "mean_difference": 0.0555, "mean_absolute_difference_as_percent_of_the_mean_size": 23.0, "mean_absolute_difference_in_changes_between_members_as_percent_of_their_mean_size": 41.8}}}, {"quantity": "Ehrlich–Schwoebel barrier, by a hop, in eV", "methods_and_checks": ["Plane-wave PAW in the DFT code. Sites and paths were searched on a learned potential that was corrected to each member's first method, and were converged in every semilocal one, while any hybrid's values are single points. The steps lie only four to six rows apart, and wider terraces weren't tried. That, the slab's thinness and its k-mesh can each move a small value by a large part of itself. An Ehrlich–Schwoebel barrier is the descent's saddle less that of the terrace's hop. Against 5 measured barriers along steps, r²SCAN+rVV10's median error is 35% (0.27 eV), and against 10 measured Ehrlich–Schwoebel barriers it is 0.15 eV (120% of their mean size), with 0.68 eV the worst. PBEsol's are 39% and 136%, and RPBE's 30% and 98%. Always guessing the median measured value would err by 18% and 0.05 eV (44%), so both miss our marks. It was noticed afterwards that one measured descent probably counts from a trap at the step's brink. Counted so, r²SCAN+rVV10's median error falls to 0.10 eV (85%), which still misses. Real steps have kinks, at which descent can be easier."], "members": [{"member": "a B step (with a triangular microfacet) of Ti(0001)", "note": "Its own record lists a doubt.", "PBEsol": 1.071, "RPBE": 0.842}, {"member": "an A step (with a square microfacet) of Ti(0001)", "PBEsol": 0.965, "RPBE": 0.853}], "agreement": {"margin": 0.02, "RPBE against PBEsol": {"on_each_member's_sign": {"agree": 2, "disagree": 0}, "on_each_pair's_order": {"agree": 0, "disagree": 0, "too_close_to_tell": 1}, "mean_difference": -0.17, "mean_absolute_difference_as_percent_of_the_mean_size": 16.7, "mean_absolute_difference_in_changes_between_members_as_percent_of_their_mean_size": 110.4}}}, {"quantity": "Ehrlich–Schwoebel barrier, by exchange, in eV", "methods_and_checks": ["Plane-wave PAW in the DFT code. Sites and paths were searched on a learned potential that was corrected to each member's first method, and were converged in every semilocal one, while any hybrid's values are single points. The steps lie only four to six rows apart, and wider terraces weren't tried. That, the slab's thinness and its k-mesh can each move a small value by a large part of itself. An Ehrlich–Schwoebel barrier is the descent's saddle less that of the terrace's hop. Against 5 measured barriers along steps, r²SCAN+rVV10's median error is 35% (0.27 eV), and against 10 measured Ehrlich–Schwoebel barriers it is 0.15 eV (120% of their mean size), with 0.68 eV the worst. PBEsol's are 39% and 136%, and RPBE's 30% and 98%. Always guessing the median measured value would err by 18% and 0.05 eV (44%), so both miss our marks. It was noticed afterwards that one measured descent probably counts from a trap at the step's brink. Counted so, r²SCAN+rVV10's median error falls to 0.10 eV (85%), which still misses. Real steps have kinks, at which descent can be easier."], "members": [{"member": "a B step (with a triangular microfacet) of Ti(0001)", "note": "Its own record lists a doubt.", "PBEsol": -0.068, "RPBE": -0.12}, {"member": "an A step (with a square microfacet) of Ti(0001)", "PBEsol": 0.087, "RPBE": 0.078}], "agreement": {"margin": 0.02, "RPBE against PBEsol": {"on_each_member's_sign": {"agree": 2, "disagree": 0}, "on_each_pair's_order": {"agree": 1, "disagree": 0}, "mean_difference": -0.0305, "mean_absolute_difference_as_percent_of_the_mean_size": 39.4, "mean_absolute_difference_in_changes_between_members_as_percent_of_their_mean_size": 27.7}}}, {"quantity": "energy at the step's foot, from the terrace, in eV", "methods_and_checks": ["Plane-wave PAW in the DFT code. Sites and paths were searched on a learned potential that was corrected to each member's first method, and were converged in every semilocal one, while any hybrid's values are single points. The steps lie only four to six rows apart, and wider terraces weren't tried. That, the slab's thinness and its k-mesh can each move a small value by a large part of itself. It is negative where the step's foot binds the adatom more strongly than the terrace does. It wasn't checked against measurements."], "members": [{"member": "a B step (with a triangular microfacet) of Ti(0001)", "note": "Its own record lists a doubt.", "PBEsol": -0.554, "RPBE": -0.653}, {"member": "an A step (with a square microfacet) of Ti(0001)", "PBEsol": -0.576, "RPBE": -0.573}], "agreement": {"margin": 0.02, "RPBE against PBEsol": {"on_each_member's_sign": {"agree": 2, "disagree": 0}, "on_each_pair's_order": {"agree": 0, "disagree": 1}, "mean_difference": -0.048, "mean_absolute_difference_as_percent_of_the_mean_size": 9.0, "mean_absolute_difference_in_changes_between_members_as_percent_of_their_mean_size": 463.6}}}, {"quantity": "adsorption energy at the step's foot, in eV", "methods_and_checks": ["Plane-wave PAW in the DFT code. Sites and paths were searched on a learned potential that was corrected to each member's first method, and were converged in every semilocal one, while any hybrid's values are single points. The steps lie only four to six rows apart, and wider terraces weren't tried. That, the slab's thinness and its k-mesh can each move a small value by a large part of itself. An adsorption energy is from the clean slab and the free atom, and is negative where the atom binds. Against 26 measured adsorption energies of metal atoms, nearly all on metals, r²SCAN+rVV10's median error is 26% (0.53 eV; always guessing the measured median gives 15%), and it binds too strongly in 21. That misses our mark of 10%."], "members": [{"member": "a B step (with a triangular microfacet) of Ti(0001)", "note": "Its own record lists a doubt.", "PBEsol": -4.512, "r²SCAN+rVV10": -4.42, "RPBE": -3.859}, {"member": "an A step (with a square microfacet) of Ti(0001)", "PBEsol": -4.473, "r²SCAN+rVV10": -4.453, "RPBE": -3.807}], "agreement": {"margin": 0.02, "all methods": {"on_each_member's_sign": {"agree": 2, "disagree": 0}, "on_each_pair's_order": {"agree": 0, "disagree": 1}}, "r²SCAN+rVV10 against PBEsol": {"on_each_member's_sign": {"agree": 2, "disagree": 0}, "on_each_pair's_order": {"agree": 0, "disagree": 1}, "mean_difference": 0.056, "mean_absolute_difference_as_percent_of_the_mean_size": 1.2, "mean_absolute_difference_in_changes_between_members_as_percent_of_their_mean_size": 184.6}, "RPBE against PBEsol": {"on_each_member's_sign": {"agree": 2, "disagree": 0}, "on_each_pair's_order": {"agree": 1, "disagree": 0}, "mean_difference": 0.659, "mean_absolute_difference_as_percent_of_the_mean_size": 14.7, "mean_absolute_difference_in_changes_between_members_as_percent_of_their_mean_size": 33.3}}}]}